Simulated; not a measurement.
{"series": "Wet etching of Ge(GeH₃)₂(OH)–OGeH₃, with 3 further water molecules", "what_changes": "the etchant", "about": "These values are gathered from the members' own records, and the series may have further members that aren't given here. A pair of members is compared in the methods that have both. The methods disagree on it if two put it in opposite orders, each by more than any stated margin, and it's otherwise too close to tell if one is within that margin. Signs are counted likewise. A percentage is null where the mean size is within the margin. Agreement between methods doesn't show that they're right.", "quantities": [{"quantity": "the free-energy barrier at 25 °C, in kJ/mol, as the largest rise from the separate reactants, their complex or an intermediate", "methods_and_checks": ["Each cluster is a free molecule, whose name gives the bond that breaks after a dash, or as atoms 1 and 2 of its SMILES, and one step's rate isn't a film's etch rate. The functionals' values are def2-TZVPD single points by PySCF 2.15.1, in SMD water unless another continuum is named, on B3LYP-D4's structures, which a learned potential proposed, and with B3LYP-D4's vibrations. Any CCSD(T) is Psi4 1.11's DLPNO, with MP2's correction to the basis limit and ωB97M-V's solvation. The separate reactants are the cluster alone, and the etchant with its waters, each at 1 mol/L but for water, which is pure. Every method's barrier is along the path whose top is the lowest found by ωB97M-V, though it may start from a minimum beside that path, and every method's highest free energy is on that same path, which needn't be the lowest by the other methods. These calculations missed their check against measurements. ωB97M-V's barriers are 13 kJ/mol (17%) off on average for molecules in water, and order 49 of 53 clearly different pairs rightly, but its differences are about as far off as the measured ones are large. Against films' etch rates it's 27 kJ/mol (30%) off for Si, Ge and their compounds, and 44 (54%) too low for metals' oxides. It orders only 24 of 35 clear pairs of films rightly, and wrongly makes nitride faster than silica in dilute HF, and Ge slower than Si in H₂O₂.", {"for": ["OH⁻", "H₃O⁺ (hydrolysis)"], "about": "Water's own path also runs in such a bath, so a barrier above water's doesn't mean that this etchant slows the step."}, {"for": ["HF with H₃O⁺", "HCl"], "about": "The etchant's parts start together, and the cost of bringing them together from a dilute bath is left out."}], "members": [{"member": "water", "note": "Direct.", "ωB97M-V": 94.7, "PBE0-D3(BJ)": 90.3, "r²SCAN-D4": 80.0, "LC-ωPBE-D3(BJ)": 93.8, "ωB97M-V in C-PCM": 97.6}, {"member": "OH⁻", "note": "Associative.", "ωB97M-V": 39.6, "PBE0-D3(BJ)": 42.3, "r²SCAN-D4": 33.3, "LC-ωPBE-D3(BJ)": 44.9, "ωB97M-V in C-PCM": 33.3}, {"member": "H₃O⁺ (hydrolysis)", "note": "Associative.", "ωB97M-V": 30.9, "PBE0-D3(BJ)": 34.0, "r²SCAN-D4": 35.6, "LC-ωPBE-D3(BJ)": 36.3, "ωB97M-V in C-PCM": 45.7}, {"member": "HF", "note": "Associative.", "ωB97M-V": 50.2, "PBE0-D3(BJ)": 53.1, "r²SCAN-D4": 44.7, "LC-ωPBE-D3(BJ)": 51.9, "ωB97M-V in C-PCM": 53.4}, {"member": "F⁻", "note": "Associative.", "ωB97M-V": 77.1, "PBE0-D3(BJ)": 76.0, "r²SCAN-D4": 65.3, "LC-ωPBE-D3(BJ)": 83.3, "ωB97M-V in C-PCM": 59.0}, {"member": "HF₂⁻", "note": "Associative.", "ωB97M-V": 51.5, "PBE0-D3(BJ)": 54.0, "r²SCAN-D4": 47.5, "LC-ωPBE-D3(BJ)": 54.8, "ωB97M-V in C-PCM": 57.1}, {"member": "HF with H₃O⁺", "note": "Direct. Its zero leaves out the coming together of HF and H₃O⁺ from a dilute bath, whose free energy is +21 kJ/mol by ωB97M-V at 1 mol/L, from three waters round each. Its record lists a doubt.", "ωB97M-V": 15.4, "PBE0-D3(BJ)": 24.2, "r²SCAN-D4": 23.2, "LC-ωPBE-D3(BJ)": 20.1, "ωB97M-V in C-PCM": 21.8}, {"member": "H₃PO₄", "note": "Associative.", "ωB97M-V": 39.4, "PBE0-D3(BJ)": 39.7, "r²SCAN-D4": 40.1, "LC-ωPBE-D3(BJ)": 34.7, "ωB97M-V in C-PCM": 68.6}, {"member": "HCl", "note": "Associative. Its zero leaves out the coming together of Cl⁻ and H₃O⁺ from a dilute bath, whose free energy is +22 kJ/mol by ωB97M-V at 1 mol/L, from three waters round each.", "ωB97M-V": 18.0, "PBE0-D3(BJ)": 19.9, "r²SCAN-D4": 20.6, "LC-ωPBE-D3(BJ)": 20.5, "ωB97M-V in C-PCM": 11.7}, {"member": "H₂O₂, keeping its O–O bond", "note": "Associative.", "ωB97M-V": 90.5, "PBE0-D3(BJ)": 83.9, "r²SCAN-D4": 68.7, "LC-ωPBE-D3(BJ)": 91.8, "ωB97M-V in C-PCM": 96.0}], "agreement": {"margin": 4.0, "all methods": {"on_each_member's_sign": {"agree": 10, "disagree": 0}, "on_each_pair's_order": {"agree": 34, "disagree": 5, "too_close_to_tell": 6}}, "PBE0-D3(BJ) against ωB97M-V": {"on_each_member's_sign": {"agree": 10, "disagree": 0}, "on_each_pair's_order": {"agree": 42, "disagree": 0, "too_close_to_tell": 3}, "mean_difference": 1.01, "mean_absolute_difference_as_percent_of_the_mean_size": 6.8, "mean_absolute_difference_in_changes_between_members_as_percent_of_their_mean_size": 14.6}, "r²SCAN-D4 against ωB97M-V": {"on_each_member's_sign": {"agree": 10, "disagree": 0}, "on_each_pair's_order": {"agree": 40, "disagree": 0, "too_close_to_tell": 5}, "mean_difference": -4.83, "mean_absolute_difference_as_percent_of_the_mean_size": 15.8, "mean_absolute_difference_in_changes_between_members_as_percent_of_their_mean_size": 33.1}, "LC-ωPBE-D3(BJ) against ωB97M-V": {"on_each_member's_sign": {"agree": 10, "disagree": 0}, "on_each_pair's_order": {"agree": 40, "disagree": 0, "too_close_to_tell": 5}, "mean_difference": 2.48, "mean_absolute_difference_as_percent_of_the_mean_size": 7.1, "mean_absolute_difference_in_changes_between_members_as_percent_of_their_mean_size": 11.5}, "ωB97M-V in C-PCM against ωB97M-V": {"on_each_member's_sign": {"agree": 10, "disagree": 0}, "on_each_pair's_order": {"agree": 36, "disagree": 4, "too_close_to_tell": 5}, "mean_difference": 3.69, "mean_absolute_difference_as_percent_of_the_mean_size": 19.4, "mean_absolute_difference_in_changes_between_members_as_percent_of_their_mean_size": 43.2}}}, {"quantity": "the path's highest free energy above the separate reactants at 25 °C, in kJ/mol", "methods_and_checks": ["Each cluster is a free molecule, whose name gives the bond that breaks after a dash, or as atoms 1 and 2 of its SMILES, and one step's rate isn't a film's etch rate. The functionals' values are def2-TZVPD single points by PySCF 2.15.1, in SMD water unless another continuum is named, on B3LYP-D4's structures, which a learned potential proposed, and with B3LYP-D4's vibrations. Any CCSD(T) is Psi4 1.11's DLPNO, with MP2's correction to the basis limit and ωB97M-V's solvation. The separate reactants are the cluster alone, and the etchant with its waters, each at 1 mol/L but for water, which is pure. Every method's barrier is along the path whose top is the lowest found by ωB97M-V, though it may start from a minimum beside that path, and every method's highest free energy is on that same path, which needn't be the lowest by the other methods. These calculations missed their check against measurements. ωB97M-V's barriers are 13 kJ/mol (17%) off on average for molecules in water, and order 49 of 53 clearly different pairs rightly, but its differences are about as far off as the measured ones are large. Against films' etch rates it's 27 kJ/mol (30%) off for Si, Ge and their compounds, and 44 (54%) too low for metals' oxides. It orders only 24 of 35 clear pairs of films rightly, and wrongly makes nitride faster than silica in dilute HF, and Ge slower than Si in H₂O₂.", {"for": ["OH⁻", "H₃O⁺ (hydrolysis)"], "about": "Water's own path also runs in such a bath, so a barrier above water's doesn't mean that this etchant slows the step."}, {"for": ["HF with H₃O⁺", "HCl"], "about": "The etchant's parts start together, and the cost of bringing them together from a dilute bath is left out."}], "members": [{"member": "water", "ωB97M-V": 94.7, "PBE0-D3(BJ)": 90.3, "r²SCAN-D4": 80.0, "LC-ωPBE-D3(BJ)": 93.8, "ωB97M-V in C-PCM": 97.6}, {"member": "OH⁻", "ωB97M-V": 39.6, "PBE0-D3(BJ)": 42.3, "r²SCAN-D4": 33.3, "LC-ωPBE-D3(BJ)": 44.9, "ωB97M-V in C-PCM": 33.3}, {"member": "H₃O⁺ (hydrolysis)", "ωB97M-V": 30.9, "PBE0-D3(BJ)": 34.0, "r²SCAN-D4": 35.6, "LC-ωPBE-D3(BJ)": 36.3, "ωB97M-V in C-PCM": 45.7}, {"member": "HF", "ωB97M-V": 50.2, "PBE0-D3(BJ)": 53.1, "r²SCAN-D4": 44.7, "LC-ωPBE-D3(BJ)": 51.9, "ωB97M-V in C-PCM": 53.4}, {"member": "F⁻", "ωB97M-V": 77.1, "PBE0-D3(BJ)": 76.0, "r²SCAN-D4": 65.3, "LC-ωPBE-D3(BJ)": 83.3, "ωB97M-V in C-PCM": 59.0}, {"member": "HF₂⁻", "ωB97M-V": 51.5, "PBE0-D3(BJ)": 54.0, "r²SCAN-D4": 47.5, "LC-ωPBE-D3(BJ)": 54.8, "ωB97M-V in C-PCM": 57.1}, {"member": "HF with H₃O⁺", "ωB97M-V": 14.3, "PBE0-D3(BJ)": 24.2, "r²SCAN-D4": 23.2, "LC-ωPBE-D3(BJ)": 20.1, "ωB97M-V in C-PCM": 21.8}, {"member": "H₃PO₄", "ωB97M-V": 39.4, "PBE0-D3(BJ)": 36.5, "r²SCAN-D4": 37.4, "LC-ωPBE-D3(BJ)": 34.7, "ωB97M-V in C-PCM": 68.6}, {"member": "HCl", "ωB97M-V": 18.0, "PBE0-D3(BJ)": 19.9, "r²SCAN-D4": 20.6, "LC-ωPBE-D3(BJ)": 20.5, "ωB97M-V in C-PCM": 11.7}, {"member": "H₂O₂, keeping its O–O bond", "ωB97M-V": 90.5, "PBE0-D3(BJ)": 83.9, "r²SCAN-D4": 68.7, "LC-ωPBE-D3(BJ)": 91.8, "ωB97M-V in C-PCM": 96.0}], "agreement": {"margin": 4.0, "all methods": {"on_each_member's_sign": {"agree": 10, "disagree": 0}, "on_each_pair's_order": {"agree": 34, "disagree": 5, "too_close_to_tell": 6}}, "PBE0-D3(BJ) against ωB97M-V": {"on_each_member's_sign": {"agree": 10, "disagree": 0}, "on_each_pair's_order": {"agree": 41, "disagree": 0, "too_close_to_tell": 4}, "mean_difference": 0.8, "mean_absolute_difference_as_percent_of_the_mean_size": 7.5, "mean_absolute_difference_in_changes_between_members_as_percent_of_their_mean_size": 16.0}, "r²SCAN-D4 against ωB97M-V": {"on_each_member's_sign": {"agree": 10, "disagree": 0}, "on_each_pair's_order": {"agree": 39, "disagree": 0, "too_close_to_tell": 6}, "mean_difference": -4.99, "mean_absolute_difference_as_percent_of_the_mean_size": 16.3, "mean_absolute_difference_in_changes_between_members_as_percent_of_their_mean_size": 33.0}, "LC-ωPBE-D3(BJ) against ωB97M-V": {"on_each_member's_sign": {"agree": 10, "disagree": 0}, "on_each_pair's_order": {"agree": 40, "disagree": 0, "too_close_to_tell": 5}, "mean_difference": 2.59, "mean_absolute_difference_as_percent_of_the_mean_size": 7.3, "mean_absolute_difference_in_changes_between_members_as_percent_of_their_mean_size": 11.7}, "ωB97M-V in C-PCM against ωB97M-V": {"on_each_member's_sign": {"agree": 10, "disagree": 0}, "on_each_pair's_order": {"agree": 36, "disagree": 4, "too_close_to_tell": 5}, "mean_difference": 3.8, "mean_absolute_difference_as_percent_of_the_mean_size": 19.6, "mean_absolute_difference_in_changes_between_members_as_percent_of_their_mean_size": 43.3}}}, {"quantity": "the free energy of the whole reaction with the neutral reagent, between separate molecules with no explicit water at 25 °C, in kJ/mol", "methods_and_checks": ["Each cluster is a free molecule, whose name gives the bond that breaks after a dash, or as atoms 1 and 2 of its SMILES, and one step's rate isn't a film's etch rate. The functionals' values are def2-TZVPD single points by PySCF 2.15.1, in SMD water unless another continuum is named, on B3LYP-D4's structures, which a learned potential proposed, and with B3LYP-D4's vibrations. Any CCSD(T) is Psi4 1.11's DLPNO, with MP2's correction to the basis limit and ωB97M-V's solvation. The separate reactants are the cluster alone, and the etchant with its waters, each at 1 mol/L but for water, which is pure.", "Against eight measured equilibria, ωB97M-V's net reactions are 28 kJ/mol (109%) too favourable for the four in which HF replaces a borate's OH, and 6 (47%) off on average for the rest.", {"for": ["HF"], "about": "Against the NBS tables (Wagman et al., J. Phys. Chem. Ref. Data 11, Suppl. 2, 1982), ωB97M-V in SMD hydrates a lone HF 14 kJ/mol (43%) too weakly, and a water 4 kJ/mol (16%) too strongly, which by itself makes the side with HF too high."}], "members": [{"member": "water", "ωB97M-V": -5.1, "PBE0-D3(BJ)": -4.4, "r²SCAN-D4": -5.3, "LC-ωPBE-D3(BJ)": -2.8, "CCSD(T)": -2.5, "ωB97M-V in C-PCM": -2.3}, {"member": "HF", "ωB97M-V": -38.5, "PBE0-D3(BJ)": -35.3, "r²SCAN-D4": -39.5, "LC-ωPBE-D3(BJ)": -34.8, "CCSD(T)": -31.4, "ωB97M-V in C-PCM": -32.2}, {"member": "H₃PO₄", "ωB97M-V": -19.0, "PBE0-D3(BJ)": -19.1, "r²SCAN-D4": -16.5, "LC-ωPBE-D3(BJ)": -18.0, "CCSD(T)": -16.8, "ωB97M-V in C-PCM": -11.2}, {"member": "HCl", "ωB97M-V": -53.4, "PBE0-D3(BJ)": -57.6, "r²SCAN-D4": -53.0, "LC-ωPBE-D3(BJ)": -48.7, "CCSD(T)": -51.7, "ωB97M-V in C-PCM": -45.6}, {"member": "H₂O₂, keeping its O–O bond", "ωB97M-V": 0.7, "PBE0-D3(BJ)": 3.1, "r²SCAN-D4": -2.4, "LC-ωPBE-D3(BJ)": 5.9, "CCSD(T)": 1.5, "ωB97M-V in C-PCM": 2.8}], "agreement": {"margin": 4.0, "all methods": {"on_each_member's_sign": {"agree": 3, "disagree": 0, "too_close_to_tell": 2}, "on_each_pair's_order": {"agree": 9, "disagree": 0, "too_close_to_tell": 1}}, "PBE0-D3(BJ) against ωB97M-V": {"on_each_member's_sign": {"agree": 4, "disagree": 0, "too_close_to_tell": 1}, "on_each_pair's_order": {"agree": 10, "disagree": 0}, "mean_difference": 0.4, "mean_absolute_difference_as_percent_of_the_mean_size": 9.1, "mean_absolute_difference_in_changes_between_members_as_percent_of_their_mean_size": 12.2}, "r²SCAN-D4 against ωB97M-V": {"on_each_member's_sign": {"agree": 4, "disagree": 0, "too_close_to_tell": 1}, "on_each_pair's_order": {"agree": 9, "disagree": 0, "too_close_to_tell": 1}, "mean_difference": -0.28, "mean_absolute_difference_as_percent_of_the_mean_size": 6.2, "mean_absolute_difference_in_changes_between_members_as_percent_of_their_mean_size": 8.9}, "LC-ωPBE-D3(BJ) against ωB97M-V": {"on_each_member's_sign": {"agree": 3, "disagree": 0, "too_close_to_tell": 2}, "on_each_pair's_order": {"agree": 10, "disagree": 0}, "mean_difference": 3.38, "mean_absolute_difference_as_percent_of_the_mean_size": 14.5, "mean_absolute_difference_in_changes_between_members_as_percent_of_their_mean_size": 7.6}, "CCSD(T) against ωB97M-V": {"on_each_member's_sign": {"agree": 3, "disagree": 0, "too_close_to_tell": 2}, "on_each_pair's_order": {"agree": 9, "disagree": 0, "too_close_to_tell": 1}, "mean_difference": 2.88, "mean_absolute_difference_as_percent_of_the_mean_size": 12.3, "mean_absolute_difference_in_changes_between_members_as_percent_of_their_mean_size": 9.5}, "ωB97M-V in C-PCM against ωB97M-V": {"on_each_member's_sign": {"agree": 3, "disagree": 0, "too_close_to_tell": 2}, "on_each_pair's_order": {"agree": 10, "disagree": 0}, "mean_difference": 5.36, "mean_absolute_difference_as_percent_of_the_mean_size": 23.0, "mean_absolute_difference_in_changes_between_members_as_percent_of_their_mean_size": 11.6}}}]}